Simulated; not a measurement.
{"formula": "TlAgMnBr5", "space_group": "C2/c", "property": "plasma frequency and Fermi velocity", "method": {"name": "r²SCAN+U+rVV10 (U = 1.7 eV on Mn)", "program": "The DFT code and BoltzTraP2 26.3.1", "known_error": "In our tests on 28 metals, its plasma frequencies missed the measured ones by 13% in the median and were mostly too high, most of all in the magnets Fe and FeSn, at 1.7 and 2.6 times the measured."}, "notes": ["BoltzTraP2 interpolated the bands from 2557 irreducible k-points. The sums over the Fermi surface are at 300 K, without spin–orbit coupling. The plasma frequency is Drude's, unscreened. All electrons are taken to have one mean free path λ, which isn't calculated. Correlations that make electrons heavier are left out.", "These figures depend on the U, and this method can leave a real Mott insulator metallic.", "These are the figures of the magnetic order that is given, and can change much with that order.", "The remaining notes are on the crystal's structure and ground state.", "r²SCAN+U+rVV10 can choose the wrong magnetic order, or give one to a crystal that really has none."], "caution": "Some of these results are doubtful; see the notes after them.", "structure": {"cell": {"a": 8.216, "b": 12.592, "c": 9.852, "beta": 108.49}, "sites": [["Tl", "4e", 0, 0.3312, 0.25], ["Ag", "4e", 0, 0.6674, 0.25], ["Mn", "4a", 0, 0, 0], ["Br", "4e", 0, 0.0691, 0.25], ["Br", "8f", 0.0799, 0.1996, 0.5779], ["Br", "8f", 0.1798, 0.4577, 0.9551]], "relaxed_in": "r²SCAN+U+rVV10 (U = 1.7 eV on Mn)", "starting_structure": "a calculated one from the Alexandria database"}, "values": {"plasma_frequency_eV": 1.03, "rms_fermi_velocity_1e5_m_per_s": 2.18, "resistivity_times_mean_free_path_1e-16_ohm_m2": 113, "lowest_plasma_frequency_eV": 0.95, "highest_plasma_frequency_eV": 1.15, "resistivity_times_mean_free_path_along_best_axis_1e-16_ohm_m2": 104, "resistivity_times_mean_free_path_along_worst_axis_1e-16_ohm_m2": 122, "spin_polarisation_of_current_percent": 100}, "ground_state": {"method": "r²SCAN+U+rVV10", "program": "dft", "energy_above_hull_meV_per_atom": 95, "magnetic_order": "ferromagnetic"}, "notes_on_the_results": {"notes": ["The plasma frequency is 1.15 eV at 2° from c, 0.96 along b and 0.95 at 2° from the normal to the bc plane, with a root mean square of 1.03.", "The resistivity times λ is 104 × 10⁻¹⁶ Ω m² at 3° from c, 114 along b and 122 at 3° from the normal to the bc plane, with a harmonic mean of 113.", "The mean plasma frequency is 1.03 eV for the majority spin and 0.03 eV for the minority spin, which add in squares. In these sums the two spins have 0.25 and 0.00 states per eV and atom. With one relaxation time, the current's spin polarisation is 100%, in favour of the majority spin.", "In this method it has few carriers, whose number rests on a slight overlap of the bands, so these figures are only rough.", "The remaining notes are on the crystal's structure and ground state.", "The crystal comes out as a metal with its U, which suits insulators: a U favours moments, and an order of charges or orbitals that would open a gap can be missed."]}, "run_times": {"this_property": ["r²SCAN+U+rVV10 single point with band energies, 17 runs (16 atoms, 192 k-points, spin-polarised): from 31 s (bands at 144 k-points) to 3.6 min (bands at 320 k-points) on 16 vCPUs, summing to 36 min.", "BoltzTraP2, band interpolation and Boltzmann transport, 5 runs (16 atoms, 10 bands): from 2 s (55 irreducible k-points) to 30 s (2,557 irreducible k-points) on 4 vCPUs, summing to 41 s.", "Together these used 9.7 vCPU-hours."]}}